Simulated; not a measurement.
{"formula": "Tl3Pu2SnTe6", "space_group": "C2/m", "property": "orbital make-up of the electronic states", "method": {"name": "r²SCAN+rVV10, with Löwdin's projections of the states", "program": "our DFT code", "known_error": "In our tests on 61 crystals, our DFT code and VASP agreed within 0.05 eV on a centre and 1 point on a share nine times in ten, but another choice of orbitals often changes a share by 10 to 60% of itself, and typically moves a centre by 0.1 eV, or by 0.3 for an early metal's d and 0.7 for a metal's p."}, "notes": ["Our DFT code projects the states on free atoms' orbitals, made orthogonal by Löwdin's method, and our own script averages over energy, so counts and shares are approximate.", "A shell's centre is the mean energy of the middle 80% of its filled states, over all its element's atoms, and its marks are the means around their 10% and 90% points. Its count includes its share of the bonds, so a formally empty shell has one too.", "In reality the 5f states of Pu are much changed by spin–orbit coupling and by correlation, which are left out, so their figures are only a rough guide.", "Densities of states are of both spins, and are converged to about 5%, except beside narrow peaks and in dips. Those at the Fermi level are averaged over about 0.1 eV, so beside a steep edge they take in its tail.", "The rest of the states lies in shells that aren't named, such as most elements' outer s, or in no orbital, as between the atoms. Most metals' empty p shells aren't projected on, so their neighbours' counts and shares take in part of that weight.", "The d shell of Pu is wide enough to take in part of the neighbours' states, so its weight in the filled states and at the Fermi level can be too high.", "These states are calculated without spin–orbit coupling, which would split Sn 5p, Te 5p and Tl 6p.", "The remaining notes are on the crystal's structure and ground state.", "A partly filled 5f shell has several states in r²SCAN, and a calculation can end in one that is up to 0.1 eV per atom above the lowest, with another gap and another ranking of the magnetic orders. In our tests, r²SCAN's volumes for metals with moments on plutonium ran from 6% too small to 10% too large.", "The ground state's moments on plutonium are the spins alone, without the orbital moments that spin–orbit coupling brings. The real moments on plutonium, and their order, may be quite different, and in many such metals they vanish.", "DFT can miss strong correlation in the 5f bands of plutonium, so the real states at the Fermi level may be quite different.", "r²SCAN+rVV10 can give a metal moments that are too large, or that the real one lacks, and can choose the wrong order."], "caution": "The crystal's structure or ground state is in some doubt; see the notes after the results.", "structure": {"cell": {"a": 7.848, "b": 13.504, "c": 8.31, "beta": 108.2}, "sites": [["Tl", "2a", 0, 0, 0], ["Tl", "4g", 0, 0.3351, 0], ["Pu", "4h", 0, 0.1671, 0.5], ["Sn", "2d", 0, 0.5, 0.5], ["Te", "4i", 0.2313, 0, 0.7162], ["Te", "8j", 0.2438, 0.3298, 0.7197]], "relaxed_in": "r²SCAN+rVV10", "starting_structure": "a calculated one from the Alexandria database"}, "values": {"filled_shells": {"Tl 6s": {"electrons_per_atom": 1.9, "centre_eV": -4.72, "lower_mark_eV": -5.9, "upper_mark_eV": -1.0}, "Tl 6p": {"electrons_per_atom": 1.1, "centre_eV": null, "lower_mark_eV": null, "upper_mark_eV": -1.1}, "Pu 6d": {"electrons_per_atom": 2.2, "centre_eV": null, "lower_mark_eV": null, "upper_mark_eV": -0.8}, "Pu 5f": {"electrons_per_atom": 5.3, "centre_eV": -1.17, "lower_mark_eV": -2.0, "upper_mark_eV": -0.3}, "Sn 5s": {"electrons_per_atom": 1.9, "centre_eV": -5.45, "lower_mark_eV": -8.5, "upper_mark_eV": -0.3}, "Sn 5p": {"electrons_per_atom": 1.8, "centre_eV": null, "lower_mark_eV": null, "upper_mark_eV": -1.5}, "Te 5s": {"electrons_per_atom": 1.7, "centre_eV": -10.61, "lower_mark_eV": -11.4, "upper_mark_eV": -8.5}, "Te 5p": {"electrons_per_atom": 4.3, "centre_eV": -2.02, "lower_mark_eV": -4.2, "upper_mark_eV": -0.7}}, "states_at_the_fermi_level_per_eV_per_atom": 0.3, "mean_states_per_eV_per_atom_in_ranges_from_the_fermi_level": {"−1.5 to 0 eV": 1.07, "−0.3 to 0 eV": 0.58, "0 to 0.3 eV": 0.32, "0 to 1.5 eV": 0.28}, "shares_at_the_fermi_level_percent": {"Pu 5f": 77, "Te 5p": 14, "Pu 6d": 3, "Sn 5s": 2, "Tl 6s": 1, "Tl 6p": 1, "the rest": 1}, "states_at_the_fermi_level_per_eV_per_atom_of_its_element": {"Tl 6s": 0.016, "Tl 6p": 0.015, "Pu 6d": 0.055, "Pu 5f": 1.38, "Sn 5s": 0.07, "Sn 5p": 0.012, "Te 5s": 0.002, "Te 5p": 0.082}}, "ground_state": {"method": "r²SCAN+rVV10", "program": "our DFT code", "energy_above_hull_meV_per_atom": 18, "magnetic_order": "antiferromagnetic"}, "notes_on_the_results": {"notes": ["Part of Tl 6p lies far down, among the s bands, which pull its lower mark down to −10.7 eV, and can pull its centre too, which comes out at −3.63 eV, so neither is given as a value.", "Part of Pu 6d lies far down, among the s bands, which pull its lower mark down to −10.6 eV, and can pull its centre too, which comes out at −3.55 eV, so neither is given as a value.", "Part of Sn 5p lies far down, among the s bands, which pull its lower mark down to −9.7 eV, and can pull its centre too, which comes out at −3.35 eV, so neither is given as a value.", "Energies are from the Fermi level, and states are counted down to −12 eV, or −17 for Tl 6s, Tl 6p, Pu 6d, Sn 5s, Sn 5p, Te 5s and Te 5p. A shell may have gaps between its marks, so its centre is a mean and needn't be a level. Weight in a distant band can pull a mark far out, and the centre too.", "Within 1.5 eV of the Fermi level the density of states, per eV and atom and averaged over about 0.1 eV, is highest (1.65) at −1.40 eV. It stays above half of that from −2.73 to −0.58 eV, which reaches beyond those 1.5 eV. Unaveraged, it is under 0.002, as in a gap or a very light band, from about +0.97 to +1.63 eV.", "The remaining notes are on the crystal's structure and ground state.", "In its magnetic order, a distortion strains the crystal by up to 0.5%, which is averaged out in the structure that is given."]}, "run_times": {"this_property": ["Our DFT code, r²SCAN+rVV10 single point with density of states, with its SCF unconverged (24 atoms, 60 k-points, 432-point k-mesh for the density of states, spin-polarised): 10 min on 16 vCPUs (Intel Xeon).", "Our DFT code, r²SCAN+rVV10 single point with density of states (24 atoms, 60 k-points, 432-point k-mesh for the density of states, spin-polarised): 16 min on 32 vCPUs (Intel Xeon).", "Together these used 11 vCPU-hours."]}}